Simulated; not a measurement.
{"formula": "CsBaVS4", "space_group": "P2_1/m", "property": "band gap", "method": {"name": "HSE06, without phonons or spin–orbit coupling, but for the values that name the coupling", "program": "dft", "known_error": "We have no test on such crystals, and in our tests on other compounds of early transition metals HSE06 was usually wider than the measured gap, mostly an edge of absorption, by 0.4 to 1.0 eV."}, "notes": ["HSE06's band edges were sought on its k-mesh, at points where the ground state's bands lie at or near their edges, and where its own levels pointed to a narrower gap. So a place that symmetry doesn't fix is usually taken from those bands, and is only rough.", "Coordinates of k are in the reciprocal axes of the conventional cell."], "caution": "The crystal's structure or ground state is in some doubt; see the notes after the results.", "structure": {"cell": {"a": 6.56, "b": 6.841, "c": 9.801, "beta": 110.28}, "sites": [["Cs", "2e", 0.152, 0.25, 0.4078], ["Ba", "2e", 0.2818, 0.25, 0.9752], ["V", "2e", 0.6644, 0.25, 0.7927], ["S", "2e", 0.8325, 0.25, 0.0272], ["S", "2e", 0.8886, 0.25, 0.6797], ["S", "4f", 0.5409, 0.4991, 0.2603]], "relaxed_in": "r²SCAN+rVV10", "starting_structure": "a calculated one from the Alexandria database"}, "values": {"band_gap_eV": 2.48, "gap_type": "indirect", "valence_top_at": "zone-boundary point k = (0.5, 0, −0.5)", "conduction_bottom_at": "near k = (0.11, 0, −0.21)", "least_direct_gap_eV": 2.6, "least_direct_gap_at": "near k = (0.36, 0, −0.24)", "band_gap_with_spin_orbit_eV": 2.48}, "ground_state": {"method": "r²SCAN+rVV10", "program": "dft", "energy_above_hull_meV_per_atom": 10, "band_gap_eV": 1.76, "magnetic_order": "none"}, "notes_on_the_results": {"notes": ["Spin–orbit coupling doesn't change the gap in r²SCAN on this structure, and so is taken not to change HSE06's.", "The remaining notes are on the crystal's structure and ground state.", "The crystal lies 10 meV per atom above another structure of this formula, one from the Materials Project in space group Pnma."]}, "run_times": {"this_property": ["HSE06 single point with band energies (14 atoms, 24 k-points, bands at 7 k-points): 30 s on 16 vCPUs (Intel Xeon).", "r²SCAN single point, 2 runs (14 atoms): 11 s (24 k-points) and 25 s (96 k-points) on 4 vCPUs (Intel Xeon).", "r²SCAN single point with band energies (14 atoms, 24 k-points, bands at 85 k-points): 26 s on 16 vCPUs (Intel Xeon).", "r²SCAN single point with band energies, 3 runs (14 atoms, 24 k-points): from 16 s (bands at 10 k-points) to 35 s (bands at 30 k-points) on 4 vCPUs (Intel Xeon), summing to 83 s.", "r²SCAN+SOC single point with band energies (14 atoms, 24 k-points, with a search for the band edges over many further k-points): 14 s on 16 vCPUs (Intel Xeon).", "Together these used 27 vCPU-minutes.", "Of these, the runs added for a study of the band edges with spin–orbit coupling (methods run: r²SCAN, r²SCAN+SOC) used 19 vCPU-minutes.", "A calculation may also rest on runs that weren't added for it."]}}